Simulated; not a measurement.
{"formula": "Ba2MgTeO6", "space_group": "Fm-3m", "property": "Bader charges", "method": {"name": "r²SCAN, with Bader's analysis of the density", "program": "our DFT code", "known_error": "In our tests on over 100 crystals, our DFT code's and VASP's mean charges of an element differed by 0.01 e in the median, and by about 0.3 e at most, in perchlorates, where our DFT code's match a calculation with all the electrons."}, "notes": ["A Bader charge is not an oxidation state: in a salt it's usually smaller, and in an alloy it also counts how the atoms share the space.", "Our own script averages the atoms' charges, and gives any maximum of the density on a bond between two like atoms of a non-metal or metalloid to those atoms.", "The values leave out spin–orbit coupling.", "The remaining notes are on the crystal's structure and ground state.", "The gap in r²SCAN is typically 20 to 30% too narrow, by our tests."], "structure": {"cell": {"a": 8.138}, "sites": [["Ba", "8c", 0.25, 0.25, 0.25], ["Mg", "4a", 0, 0, 0], ["Te", "4b", 0.5, 0.5, 0.5], ["O", "24e", 0.2617, 0, 0]], "relaxed_in": "r²SCAN", "starting_structure": "a calculated one from the Materials Cloud three-dimensional crystals database, as copied in the data set Massive Atomic Diversity"}, "values": {"mean_charges_e": {"Ba": 1.59, "Mg": 1.78, "Te": 3.4, "O": -1.39}, "mean_basin_volumes_Å3": {"Ba": 21.1, "Mg": 4.8, "Te": 8.3, "O": 13.2}}, "ground_state": {"method": "r²SCAN", "program": "our DFT code", "energy_above_hull_meV_per_atom": 0, "magnetic_order": "none"}, "run_times": {"this_property": ["Our DFT code, r²SCAN single point with Bader charges (10 atoms, 7×7×7 k-mesh): 6 s on 4 vCPUs (AMD EPYC)."]}}